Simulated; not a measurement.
{"formula": "Zn2GeF8", "space_group": "C2/m", "property": "elastic stiffness", "method": {"name": "r²SCAN, from the stresses under strains of about 1% with the atoms relaxed, at 0 K", "program": "dft", "known_error": "In our tests of r²SCAN on semiconductors and insulators without moments, the bulk modulus was typically 6% from the measured one (167 crystals), and the shear modulus 4%, mostly too high (57)."}, "notes": ["The constants are the independent ones, in Voigt's notation, with x along a and y in the plane of a and b.", "The first three moduli are a polycrystal's, as Hill's means of Reuss's and Voigt's bounds, and they give the sound speeds and the Debye temperature. The hydrostatic bulk modulus is a single crystal's, in the limit of zero pressure. The minimum conductivity is Cahill's estimate of what vibrations alone would carry in the same solid fully disordered, at high temperature, and isn't the crystal's.", "An elastically stable crystal can still have unstable vibrations.", "The remaining notes are on the crystal's structure and ground state.", "The gap of a halide in r²SCAN is typically 25 to 35% too narrow, by our tests."], "caution": "Some of these results are doubtful; see the notes after them.", "structure": {"cell": {"a": 8.92, "b": 6.624, "c": 4.234, "beta": 90.41}, "sites": [["Zn", "4i", 0.3776, 0, 0.7504], ["Ge", "2a", 0, 0, 0], ["F", "4i", 0.1583, 0, 0.7366], ["F", "4i", 0.3986, 0, 0.257], ["F", "8j", 0.096, 0.1926, 0.2228]], "relaxed_in": "r²SCAN", "starting_structure": "a calculated one from the Alexandria database"}, "values": {"bulk_modulus_GPa": 81.2, "shear_modulus_GPa": 28.8, "young_modulus_GPa": 77.2, "poisson_ratio": 0.34, "elastically_stable": true, "elastic_constants_GPa": {"C11": 143, "C12": 36.7, "C13": 62.3, "C22": 197, "C23": 37.8, "C33": 133, "C44": 25.2, "C55": 14.7, "C66": 18.9, "C15": -15.0, "C25": -1.8, "C35": -1.9, "C46": 3.0}, "density_g_per_cm3": 4.72, "hydrostatic_bulk_modulus_GPa": 79.4, "bulk_modulus_bounds_GPa": [79.4, 83.0], "shear_modulus_bounds_GPa": [23.3, 34.2], "universal_anisotropy_index": 2.4, "bulk_over_shear_modulus": 2.82, "young_moduli_along_x_y_z_GPa": [98.7, 183, 102], "linear_compressibilities_along_x_y_z_per_TPa": [4.83, 3.39, 4.38], "longitudinal_sound_speed_km_per_s": 5.03, "transverse_sound_speed_km_per_s": 2.47, "mean_sound_speed_km_per_s": 2.77, "debye_temperature_K": 367, "minimum_lattice_thermal_conductivity_W_per_m_K": 1.1}, "ground_state": {"method": "r²SCAN", "program": "dft", "energy_above_hull_meV_per_atom": 64, "magnetic_order": "none"}, "notes_on_the_results": {"notes": ["The crystal is so anisotropic that its polycrystal's shear modulus, and what follows from that, is only a rough guide."]}, "run_times": {"this_property": ["r²SCAN relaxation in a fixed cell for the elastic constants, 9 runs (11 atoms, 147 k-points): from 5 s (2 steps) to 63 s (5 steps) on 16 vCPUs, summing to 3.4 min."]}}